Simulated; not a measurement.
{"formula": "Sr3Ag3Al2", "space_group": "Pnma", "property": "orbital make-up of the electronic states", "method": {"name": "r²SCAN, with Löwdin's projections of the states", "program": "our DFT code", "known_error": "In our tests on 61 crystals, our DFT code and VASP agreed within 0.05 eV on a centre and 1 point on a share nine times in ten, but another choice of orbitals often changes a share by 10 to 60% of itself, and typically moves a centre by 0.1 eV, or by 0.3 for an early metal's d and 0.7 for a metal's p."}, "notes": ["Our DFT code projects the states on free atoms' orbitals, made orthogonal by Löwdin's method, and our own script averages over energy, so counts and shares are approximate.", "A shell's centre is the mean energy of the middle 80% of its filled states, over all its element's atoms, and its marks are the means around their 10% and 90% points. Its count includes its share of the bonds, so a formally empty shell has one too.", "Energies are from the Fermi level, and states are counted down to −12 eV, or −17 for Al 3p. A shell may have gaps between its marks, so its centre is a mean and needn't be a level. Weight in a distant band can pull a mark far out, and the centre too.", "Densities of states are of both spins, and are converged to about 5%, except beside narrow peaks and in dips. Those at the Fermi level are averaged over about 0.1 eV, so beside a steep edge they take in its tail.", "The rest of the states lies in shells that aren't named, such as most elements' outer s, or in no orbital, as between the atoms. Most metals' empty p shells aren't projected on, so their neighbours' counts and shares take in part of that weight.", "The empty d shell of Sr is projected on for the shares, and not for the counts.", "The d shell of Sr is wide enough to take in part of the neighbours' states, so its weight at the Fermi level can be too high."], "values": {"filled_shells": {"Ag 4d": {"electrons_per_atom": 9.8, "centre_eV": -5.25, "lower_mark_eV": -5.9, "upper_mark_eV": -4.9}, "Al 3p": {"electrons_per_atom": 3.0, "centre_eV": -1.87, "lower_mark_eV": -5.0, "upper_mark_eV": -0.3}}, "states_at_the_fermi_level_per_eV_per_atom": 0.56, "mean_states_per_eV_per_atom_in_ranges_from_the_fermi_level": {"−1.5 to 0 eV": 0.47, "−0.3 to 0 eV": 0.49, "0 to 0.3 eV": 0.58, "0 to 1.5 eV": 0.61}, "shares_at_the_fermi_level_percent": {"Sr 4d": 40, "Al 3p": 35, "Ag 4d": 3, "the rest": 22}, "states_at_the_fermi_level_per_eV_per_atom_of_its_element": {"Sr 4d": 0.59, "Ag 4d": 0.052, "Al 3p": 0.78}}, "structure": {"cell": {"a": 8.358, "b": 16.027, "c": 6.553}, "sites": [["Sr", "4c", 0.1503, 0.25, 0.1231], ["Sr", "8d", 0.0138, 0.1046, 0.6411], ["Ag", "4c", 0.3035, 0.25, 0.574], ["Ag", "8d", 0.1557, 0.0397, 0.1006], ["Al", "8d", 0.1427, 0.5957, 0.8665]], "relaxed_in": "r²SCAN", "starting_structure": "a calculated one from the Alexandria database"}, "ground_state": {"method": "r²SCAN", "program": "our DFT code", "energy_above_hull_meV_per_atom": 16, "magnetic_order": "none"}, "notes_on_the_results": {"notes": ["Within 1.5 eV of the Fermi level the density of states, per eV and atom and averaged over about 0.1 eV, is highest (0.77) at +1.00 eV. Within 1.5 eV of the Fermi level it is lowest (0.31) at −0.80 eV."]}, "run_times": {"this_property": ["Our DFT code, r²SCAN single point with density of states, 2 runs (32 atoms, 90 k-points, 320-point k-mesh for the density of states): 4.7 to 5.2 min each on 16 vCPUs (Intel Xeon).", "Of these, the runs added for the analysis of the shells (methods run: r²SCAN) used 83 vCPU-minutes.", "Of these, the runs added for the analysis of the Fermi level (methods run: r²SCAN) used 75 vCPU-minutes.", "A calculation may also rest on runs that weren't added for it."]}}